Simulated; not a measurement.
{"formula": "K2Gd2Sb2Se9", "space_group": "C2/m", "property": "electric field gradients and quadrupole couplings", "method": {"name": "r²SCAN+rVV10", "program": "dft", "known_error": "In our tests on 74 crystals, none a known magnet or with a U, 83 quadrupole couplings lay typically 10% from the measured ones, but small ones can be far off, and in four salts with nearly degenerate d orbitals Fe's Mössbauer splittings were mostly 1.6 to 3 times too large."}, "notes": ["The gradients are for atoms at rest. Vzz is the tensor's principal value of largest size. A coupling is the size of eQVzz/h, for the isotope's tabulated quadrupole moment Q (Stone, IAEA, INDC(NDS)-0833, 2021). A site's number counts its element's sites in the structure's order.", "Spin–orbit coupling is left out, which can move the gradients at and beside Gd and Sb. In our tests it moved some heavy elements' by next to nothing, and Bi's in Bi₂Se₃ by over half.", "The gradient at Gd1 and Gd2 is less sure than the known error says: in our tests on three metals, Gd's was 0.4 to 1.6 times the measured one.", "The gradients are those of the magnetic state, whose order, uneven filling of the orbitals or slight distortion can give a site a gradient or an asymmetry that the structure's symmetry forbids. Where it makes a site's atoms differ, the largest is given. An NQR line leaves out the hyperfine field of that order, which would split it.", "The remaining notes are on the crystal's structure and ground state.", "Without spin–orbit coupling, a narrow gap in r²SCAN+rVV10 of a compound of Sb, Te, Hg or Tl can be too wide as well as too narrow.", "r²SCAN+rVV10 can choose the wrong magnetic order, or give one to a crystal that really has none."], "caution": "Some of these results are doubtful; see the notes after them.", "structure": {"cell": {"a": 22.82, "b": 8.374, "c": 20.846, "beta": 123.08}, "sites": [["K", "8j", 0.113, 0.2503, 0.4425], ["K", "8j", 0.1711, 0.2477, 0.058], ["Gd", "8j", 0.0898, 0.2507, 0.7984], ["Gd", "8j", 0.2084, 0.2508, 0.2985], ["Sb", "4i", 0.0312, 0, 0.1081], ["Sb", "4i", 0.0757, 0, 0.6086], ["Sb", "4i", 0.4022, 0, 0.3648], ["Sb", "4i", 0.4611, 0, 0.8644], ["Se", "4g", 0, 0.2282, 0], ["Se", "4h", 0, 0.228, 0.5], ["Se", "4i", 0.0091, 0, 0.679], ["Se", "4i", 0.1082, 0, 0.9073], ["Se", "4i", 0.1675, 0, 0.178], ["Se", "4i", 0.1776, 0, 0.3739], ["Se", "4i", 0.1959, 0, 0.8756], ["Se", "4i", 0.1981, 0, 0.5906], ["Se", "4i", 0.2979, 0, 0.4123], ["Se", "4i", 0.3056, 0, 0.1234], ["Se", "4i", 0.3166, 0, 0.6213], ["Se", "4i", 0.3289, 0, 0.8188], ["Se", "4i", 0.3876, 0, 0.0851], ["Se", "4i", 0.4888, 0, 0.32], ["Se", "8j", 0.0528, 0.2574, 0.2214], ["Se", "8j", 0.1688, 0.2571, 0.7214]], "relaxed_in": "r²SCAN+rVV10", "starting_structure": "a measured one from the Crystallography Open Database"}, "values": {"sites": {"K1": {"Vzz_1e21_V_per_m2": 0.177, "asymmetry": 0.69, "isotope": "39K", "quadrupole_coupling_size_MHz": 0.258, "highest_NQR_line_MHz": 0.139}, "K2": {"Vzz_1e21_V_per_m2": -0.29, "asymmetry": 0.99, "isotope": "39K", "quadrupole_coupling_size_MHz": 0.419, "highest_NQR_line_MHz": 0.241}, "Gd1": {"Vzz_1e21_V_per_m2": 4.74, "asymmetry": 0.42, "isotope": "155Gd", "quadrupole_coupling_size_MHz": 146, "highest_NQR_line_MHz": 74.9}, "Gd2": {"Vzz_1e21_V_per_m2": 4.21, "asymmetry": 0.28, "isotope": "155Gd", "quadrupole_coupling_size_MHz": 129, "highest_NQR_line_MHz": 65.4}, "Sb1": {"Vzz_1e21_V_per_m2": -11.7, "asymmetry": 0.22, "Vzz_axis": "at 23° to its shortest bond (to Se)", "isotope": "121Sb", "quadrupole_coupling_size_MHz": 153, "highest_NQR_line_MHz": 45.5}, "Sb2": {"Vzz_1e21_V_per_m2": -8.65, "asymmetry": 0.27, "Vzz_axis": "along a", "isotope": "121Sb", "quadrupole_coupling_size_MHz": 114, "highest_NQR_line_MHz": 33.6}, "Sb3": {"Vzz_1e21_V_per_m2": -17.0, "asymmetry": 0.15, "Vzz_axis": "at 53° to its shortest bond (to Se)", "isotope": "121Sb", "quadrupole_coupling_size_MHz": 223, "highest_NQR_line_MHz": 66.6}, "Sb4": {"Vzz_1e21_V_per_m2": -16.7, "asymmetry": 0.31, "Vzz_axis": "at 60° to its shortest bond (to Se)", "isotope": "121Sb", "quadrupole_coupling_size_MHz": 219, "highest_NQR_line_MHz": 64.4}, "Se1": {"Vzz_1e21_V_per_m2": -26.6, "asymmetry": 0.22}, "Se2": {"Vzz_1e21_V_per_m2": -26.1, "asymmetry": 0.23}, "Se3": {"Vzz_1e21_V_per_m2": 31.3, "asymmetry": 0.0}, "Se4": {"Vzz_1e21_V_per_m2": 56.1, "asymmetry": 0.05}, "Se5": {"Vzz_1e21_V_per_m2": 32.3, "asymmetry": 0.01}, "Se6": {"Vzz_1e21_V_per_m2": 55.8, "asymmetry": 0.06}, "Se7": {"Vzz_1e21_V_per_m2": 51.7, "asymmetry": 0.07}, "Se8": {"Vzz_1e21_V_per_m2": 55.9, "asymmetry": 0.06}, "Se9": {"Vzz_1e21_V_per_m2": 54.3, "asymmetry": 0.02}, "Se10": {"Vzz_1e21_V_per_m2": 55.7, "asymmetry": 0.05}, "Se11": {"Vzz_1e21_V_per_m2": 52.5, "asymmetry": 0.06}, "Se12": {"Vzz_1e21_V_per_m2": 29.3, "asymmetry": 0.01}, "Se13": {"Vzz_1e21_V_per_m2": 54.0, "asymmetry": 0.01}, "Se14": {"Vzz_1e21_V_per_m2": 30.0, "asymmetry": 0.04}, "Se15": {"Vzz_1e21_V_per_m2": 22.3, "asymmetry": 0.35}, "Se16": {"Vzz_1e21_V_per_m2": 22.0, "asymmetry": 0.38}}}, "ground_state": {"method": "r²SCAN+rVV10", "program": "dft", "energy_above_hull_meV_per_atom": 0, "magnetic_order": "ferrimagnetic"}, "notes_on_the_results": {"notes": ["By Löwdin's projections, Sb1's p orbital along the axis of Vzz holds 0.89 electrons, and the two across it 0.81 each on average; Sb3's p orbital along the axis of Vzz holds 0.98 electrons, and the two across it 0.80 each on average; Sb4's p orbital along the axis of Vzz holds 0.97 electrons, and the two across it 0.79 each on average. These counts move charge from anions to cations, so they compare only between sites with like neighbours, and to about 0.03 electron. In our tests an imbalance of under 0.2 electron followed the gradient poorly.", "Where the asymmetry is near 1, Vzz's sign and axis say little.", "The remaining notes are on the crystal's structure and ground state.", "Its opposed Gd moments are equal, as in an antiferromagnet, and it counts as ferrimagnetic only because no symmetry relates their sites."]}, "run_times": {"this_property": ["r²SCAN+rVV10 single point with electric field gradients (60 atoms, 36 k-points, spin-polarised): 12 min on 16 vCPUs (Intel Xeon).", "r²SCAN+rVV10 single point (60 atoms, 36 k-points, spin-polarised): 31 min on 16 vCPUs (Intel Xeon).", "Together these used 12 vCPU-hours."]}}